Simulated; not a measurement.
{"formula": "SrAg2FeF8", "space_group": "P2/m", "property": "effective masses", "method": {"name": "r²SCAN+U without spin–orbit coupling or phonons, as the bare bands' conductivity masses, averaged over each edge's carriers at 300 K", "program": "The DFT code and BoltzTraP2 26.3.1"}, "notes": ["A carrier's mass is the harmonic mean over directions.", "The distance to the next band is the least at one k-point, among the states within 0.1 eV of the edge.", "The moments are held in their order, which a real crystal may have lost at 300 K. Another order, even of nearly the same energy, can halve or double a heavy mass.", "Values are capped at 50 mₑ. A heavier mass is only rough, and the interpolation's noise can make it far too light.", "These masses can depend strongly on the U, and with the same U two codes differed by a quarter in one of our tests. Real carriers in such a crystal may hop as small polarons, which are left out.", "The remaining notes are on the crystal's structure and ground state.", "r²SCAN+U can choose the wrong magnetic order, or give one to a crystal that really has none."], "caution": "Some of these results are doubtful; see the notes after them.", "structure": {"cell": {"a": 4.524, "b": 7.098, "c": 5.365, "beta": 95.77}, "sites": [["Ag", "2i", 0, 0.2602, 0], ["Sr", "1g", 0.5, 0, 0.5], ["Fe", "1h", 0.5, 0.5, 0.5], ["F", "2m", 0.0268, 0, 0.2402], ["F", "2n", 0.1283, 0.5, 0.2758], ["F", "4o", 0.3924, 0.2948, 0.7139]], "relaxed_in": "r²SCAN+U (U = 2.5 eV on Fe)", "starting_structure": "a calculated one from the Alexandria database"}, "values": {"electron_mass_mₑ": 4.2, "electron_masses_by_direction_mₑ": {"along b": 1.7, "along [101]": 7.9, "at 10° from [10−1]": "over 50"}, "electron_density_of_states_mass_mₑ": 6.0, "effective_density_of_conduction_states_at_300_K_per_cm3": 3.7e+20, "distance_to_the_next_conduction_band_of_its_spin_eV": 2.08, "hole_mass_mₑ": 11, "hole_masses_by_direction_mₑ": {"along b": 5.6, "along [101]": 11, "at 11° from [10−1]": "over 50"}, "hole_density_of_states_mass_mₑ": 12, "effective_density_of_valence_states_at_300_K_per_cm3": 1e+21, "distance_to_the_next_valence_band_of_its_spin_eV": 0.17}, "ground_state": {"method": "r²SCAN+U", "program": "dft", "energy_above_hull_meV_per_atom": 59, "magnetic_order": "antiferromagnetic"}, "notes_on_the_results": {"notes": ["Electrons: 1.69 mₑ along b, 7.92 along [101] and 660 at 10° from [10−1], with a harmonic mean of 4.17. Their density-of-states mass, with all bands and valleys, is 6.02 mₑ. At the edge's own wavevector, the next band of its spin lies 2.18 eV higher. Among the states within 0.1 eV of the edge, that vertical distance falls to about 2.08 eV.", "Holes: 5.57 mₑ along b, 10.6 along [101] and 180 at 11° from [10−1], with a harmonic mean of 10.8. Their density-of-states mass, with all bands and valleys, is 12.0 mₑ. At the edge's own wavevector, the next band of its spin lies 0.29 eV lower. Among the states within 0.1 eV of the edge, that vertical distance falls to about 0.17 eV.", "The gap of these bands, 0.40 eV, is well under HSE06's, 0.86, but HSE06 can overstate the gaps of such compounds, so either may be the nearer.", "The real crystal may be a metal, without these band edges.", "The magnetic cell is twice as large as the crystal's primitive cell. That folds the bands, so the next band can be the same one, brought from another wavevector.", "The remaining notes are on the crystal's structure and ground state.", "The crystal has moments on Ag, which has no U, and in our tests on such compounds the gap in r²SCAN+U was typically a third of HSE06's."], "on_the_method": {"known_error": "We have no test on magnets or on bands as narrow as its electrons' and holes', whose masses depend strongly on the functional and the U, and whose real carriers often hop as small polarons."}}, "run_times": {"this_property": ["r²SCAN+U single point with band energies, 6 runs (24 atoms, 120 k-points, spin-polarised): from 18 s (bands at 1 k-point) to 76 s (bands at 283 k-points) on 16 vCPUs (AMD EPYC), summing to 5.4 min.", "BoltzTraP2, band interpolation and Boltzmann transport (24 atoms, 12 bands, 469 irreducible k-points): 6 s on 4 vCPUs (Intel Xeon).", "Together these used 87 vCPU-minutes."]}}